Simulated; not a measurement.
{"formula": "Ta5NbW4", "space_group": "P4/mmm", "property": "orbital make-up of the electronic states", "method": {"name": "r²SCAN, with Löwdin's projections of the states", "program": "our DFT code", "known_error": "In our tests on 61 crystals, our DFT code and VASP agreed within 0.05 eV on a centre and 1 point on a share nine times in ten, but another choice of orbitals often changes a share by 10 to 60% of itself, and typically moves a centre by 0.1 eV, or by 0.3 for an early metal's d and 0.7 for a metal's p."}, "notes": ["Our DFT code projects the states on free atoms' orbitals, made orthogonal by Löwdin's method, and our own script averages over energy, so counts and shares are approximate.", "A shell's centre is the mean energy of the middle 80% of its filled states, over all its element's atoms, and its marks are the means around their 10% and 90% points. Its count includes its share of the bonds, so a formally empty shell has one too.", "Energies are from the Fermi level, and states are counted down to −17 eV. A shell may have gaps between its marks, so its centre is a mean and needn't be a level. Weight in a distant band can pull a mark far out, and the centre too.", "Densities of states are of both spins, and are converged to about 5%, except beside narrow peaks and in dips. Those at the Fermi level are averaged over about 0.1 eV, so beside a steep edge they take in its tail.", "The rest of the states lies in shells that aren't named, such as most elements' outer s, or in no orbital, as between the atoms. Most metals' empty p shells aren't projected on, so their neighbours' counts and shares take in part of that weight.", "These states are calculated without spin–orbit coupling, which would split Ta 5d and W 5d."], "values": {"filled_shells": {"Ta 5d": {"electrons_per_atom": 4.0, "centre_eV": -2.04, "lower_mark_eV": -4.2, "upper_mark_eV": -0.5}, "Nb 4d": {"electrons_per_atom": 4.3, "centre_eV": -1.7, "lower_mark_eV": -3.7, "upper_mark_eV": -0.3}, "W 5d": {"electrons_per_atom": 5.0, "centre_eV": -2.03, "lower_mark_eV": -4.1, "upper_mark_eV": -0.5}}, "states_at_the_fermi_level_per_eV_per_atom": 0.88, "mean_states_per_eV_per_atom_in_ranges_from_the_fermi_level": {"−1.5 to 0 eV": 1.3, "−0.3 to 0 eV": 1.04, "0 to 0.3 eV": 0.71, "0 to 1.5 eV": 0.44}, "shares_at_the_fermi_level_percent": {"Ta 5d": 37, "W 5d": 36, "Nb 4d": 12, "the rest": 15}, "states_at_the_fermi_level_per_eV_per_atom_of_its_element": {"Ta 5d": 0.64, "Nb 4d": 1.05, "W 5d": 0.8}}, "structure": {"cell": {"a": 3.233, "c": 16.301}, "sites": [["Ta", "1a", 0, 0, 0], ["Ta", "2g", 0, 0, 0.1976], ["Ta", "2g", 0, 0, 0.3944], ["Nb", "1d", 0.5, 0.5, 0.5], ["W", "2h", 0.5, 0.5, 0.0988], ["W", "2h", 0.5, 0.5, 0.2975]], "relaxed_in": "r²SCAN", "starting_structure": "a calculated one from the Alexandria database"}, "ground_state": {"method": "r²SCAN", "program": "our DFT code", "energy_above_hull_meV_per_atom": 12, "magnetic_order": "none"}, "notes_on_the_results": {"notes": ["Within 1.5 eV of the Fermi level the density of states, per eV and atom and averaged over about 0.1 eV, is highest (1.68) at −0.70 eV. It stays above half of that from −2.28 to +0.08 eV, which reaches beyond those 1.5 eV. Within 1.5 eV of the Fermi level it is lowest (0.26) at +1.00 eV."]}, "run_times": {"this_property": ["Our DFT code, r²SCAN single point with density of states (10 atoms, 363 k-points, 1,600-point k-mesh for the density of states): 21 s on 16 vCPUs (AMD EPYC)."]}}